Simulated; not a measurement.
{"formula": "V3GaN", "space_group": "Cmcm", "property": "electron–phonon coupling and superconductivity", "method": {"name": "An attempt at harmonic phonons and their coupling to the electrons by linear response in r²SCAN, without spin–orbit coupling, and then at the isotropic Eliashberg equations, with an assumed μ* of 0.13, the conventional value (arXiv:cond-mat/9604124), which we take at the phonons' root mean square energy", "program": "dft", "known_error": "In our tests on 39 superconductors it gave 0.3 to 5.5 times the measured transition temperature, and typically 1.3 times, on 20 its λ was typically 1.5 times the value inferred from experiment, and a few metals that hardly superconduct, or don't, got transitions of up to 12 K."}, "notes": ["Spin fluctuations are left out, and if they are strong here they would lower the transition, or remove it.", "In our test, V and two compounds of Ni got three to five times their measured transitions, and other crystals that are rich in V, Cr or Ni may too."], "caution": "Some of these results are doubtful; see the notes after them.", "values": {"electron_phonon_coupling_lambda": null, "superconducting_temperature_K": null}, "structure": {"cell": {"a": 2.972, "b": 10.167, "c": 7.836}, "sites": [["V", "4c", 0, 0.0326, 0.25], ["V", "8f", 0, 0.3737, 0.0464], ["Ga", "4c", 0, 0.741, 0.25], ["N", "4a", 0, 0, 0]], "relaxed_in": "r²SCAN", "starting_structure": "a calculated one from the Materials Project"}, "ground_state": {"method": "r²SCAN", "program": "dft", "energy_above_hull_meV_per_atom": 4, "magnetic_order": "antiferromagnetic", "kind_of_order_is_decided_in_this_method": false}, "notes_on_the_results": {"notes": ["No value is given. The ground state has moments, which a run in PBEsol didn't keep, and this calculation is of the crystal without them.", "The run's numbers follow all the same. They may be far off.", "The DFT code relaxed the crystal again in r²SCAN, where its volume is 0.7% smaller. Linear response gave its harmonic phonons and their coupling to the electrons, on a mesh that stands for a supercell 12 Å wide. The electrons' smearing of 0.4 eV, with which the phonons were calculated, can hide a weak charge-density wave. For the sums over the Fermi surface, the phonons and their coupling were interpolated onto a much denser mesh.", "Coupling: λ = 0.71, with 0.65 states per eV per atom at r²SCAN's Fermi level. The phonons that couple have a logarithmic mean of 19.6 meV and a root mean square of 28.3 meV, so λ⟨ω²⟩ = 573 meV². That product goes inversely as the mass of the atoms that move, so it weighs light atoms most, and compares the strength of scattering only between crystals of like masses. The highest phonon is 80.7 meV.", "Phonons under 21.4 meV give half of λ. By wavevector, the 43% of the zone that couples most strongly gives half. The three lowest of the 30 branches give 33%. By the atoms that move, V gives 0.47, Ga gives 0.20 and N gives 0.05.", "Transition: the isotropic Eliashberg equations give 5.7 K with an assumed repulsion of μ* = 0.13 at the phonons' root mean square energy, 7.7 K with 0.10 and 4.0 K with 0.16. McMillan's formula gives 6.4 K, and Allen and Dynes's 6.7 K.", "The anisotropic equations, which let the gap vary over the Fermi surface as it can in a clean crystal, and follow the density of states away from the Fermi level, give 5.9 K. At a quarter of that temperature, the middle 90% of the states at the Fermi level have gaps of 0.65 to 1.06 meV, a spread of 47% of their mean.", "The coupling makes the electrons 1 + λ = 1.71 times as heavy, and with that their heat capacity over the temperature is γ = 13.22 mJ/(mol K²) per formula unit. The bands alone give a plasma energy of E = 3.5 eV and a Fermi speed of v = 0.29 × 10⁶ m/s, in the mean over directions. Without defects, the London penetration depth is then ħc√(1 + λ)/E = 75 nm. Mitrović's fit gives a superconducting gap of Δ = 0.886 meV for the isotropic transition, and so a coherence length of ħv/(πΔ(1 + λ)) = 39.5 nm.", "With an eighth of the points on the mesh for the Fermi surface, λ comes out within 1%, and the transition within 0.1 K. The full mesh's density of states is within 3% of the converged one. The phonons' own mesh wasn't refined. At q = (0, 0, 0.5), q = (0, 1, 0.5) and q = (0.5, 0.5, 0) in the reciprocal axes of the cell that is given, where a distortion would double the primitive cell, the phonons are merely interpolated, so an instability there could be missed.", "The remaining notes are on the crystal's structure and ground state.", "The magnetic order is undecided, since the lowest states are too close to rank with confidence. DFT often gives a metal weak moments that the real one lacks, so this one's may not be real."]}, "run_times": {"this_property": ["r²SCAN single point, 2 runs (10 atoms): 8 s (96 k-points) and 21 s (800 k-points) on 4 vCPUs (Intel Xeon).", "r²SCAN relaxation (10 atoms, 320 k-points, 6 steps): 9 s on 16 vCPUs (Intel Xeon).", "r²SCAN DFPT electron–phonon coupling with its ground state, Boltzmann resistivity and Eliashberg equations (10 atoms, 324 k-points, 12-point q-mesh, 6,144-point fine k- and q-mesh): 6.6 h on 60 vCPUs (Intel Xeon).", "Together these used 393 vCPU-hours."]}}